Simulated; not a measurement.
{"formula": "SrMoO4", "space_group": "I4_1/a", "property": "the electronic and static permittivities, Born charges and optical vibrations at Γ", "method": {"name": "the dielectric response, starting from the crystal as relaxed in RPBE", "program": "our DFT code", "run_in": "RPBE", "as_run": ["Our DFT code calculated the response to a field and the vibrations at Γ by perturbation theory in RPBE, for the relaxed crystal."], "by_quantity": ["birefringence: RPBE, of the electrons alone, at long wavelengths; in size", "refractive index: RPBE, of the electrons alone, at long wavelengths"], "in_general": "Perturbation theory gives the electronic permittivity and, except in most magnets, the Born charges. Where it can't take the ground state's functional, another stands in. Harmonic vibrations give the ions' part. Against measurements, r²SCAN's electronic permittivity was typically 5% off (HSE06's 2%), at worst 31% high or 66% low, and the top frequency 3%. Across 120 crystals, r²SCAN's static permittivity was typically 4% off below 20, and 21% above. Our DFT code gives the electrons' response and force constants. A repeat uses VASP. Our own scripts take slopes where runs give only forces or Berry phases, impose symmetry and sum rules, find the modes, and apply Gonze and Lee's formulas."}, "notes": ["Our DFT code calculated the response to a field and the vibrations at Γ by perturbation theory in RPBE, for the relaxed crystal."], "values": {"electronic_permittivity": 3.39, "static_permittivity": 11.7, "refractive_index": 1.842, "birefringence": 0.005, "lowest_optical_vibration_at_Γ_in_cm⁻¹": 96, "highest_vibration_at_Γ_without_the_longitudinal_shift_in_cm⁻¹": 861, "highest_vibration_at_Γ_with_the_longitudinal_shift_in_cm⁻¹": 871}, "structure": {"origin_choice": 2, "cell": {"a": 5.545, "c": 12.484}, "sites": [["Sr", "4a", 0, 0.25, 0.125], ["Mo", "4b", 0, 0.25, 0.625], ["O", "16f", 0.1275, 0.0122, 0.7037]], "relaxed_in": "RPBE", "starting_structure": "a measured one from the Crystallography Open Database"}, "notes_on_the_results": {"notes": ["Electronic permittivity ε∞, with the ions held: 3.40 in the plane of a and b and 3.38 along c, with a mean of 3.39. Well below the gap and above the vibrations, the mean gives a refractive index of 1.842, and the birefringence is 0.005, with the lower index for a field along c.", "Born charges in e, as means over directions: Sr +2.93, Mo +3.85, O −1.70 (principal values −3.15, −1.05 and −0.88).", "Static permittivity, with the ions free and the cell held: 12.5 in the plane of a and b and 10.3 along c, with a mean of 11.7. Of the 8.34 that the ions add to the mean, 5.17 comes from the vibration at 113 cm⁻¹ (kinetic energy 62% Sr, 21% O and 17% Mo) and 1.73 from that at 111 cm⁻¹ (64% Sr, 24% Mo and 11% O). The polar vibrations' mean frequency, weighted by what each adds and taken over inverse squares, is 122 cm⁻¹.", "Optical vibrations at Γ, without the longitudinal shift, run from 96 to 861 cm⁻¹, and number 33. The lowest one's kinetic energy is 86% Sr, and the highest one's 100% O. With the field that a long polar wave brings, the highest frequency in any direction is 871 cm⁻¹, and that vibration's kinetic energy is 79% O and 21% Mo."]}, "run_times": {"this_calculation": ["Our DFT code, RPBE DFPT Γ-point phonons, permittivity and Born charges with their ground state (12 atoms, 4×4×4 k-mesh): 48 s on 16 vCPUs (AMD EPYC)."]}}